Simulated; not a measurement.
{"formula": "Y3Ni7Rh2", "space_group": "R-3m", "property": "magnetocrystalline anisotropy and orbital moments", "method": {"name": "r²SCAN with spin–orbit coupling, in the projected form, by second variation, summed by tetrahedra, without the spins' canting", "program": "dft", "known_error": "On 20 ferromagnetic metals in our tests, given their measured structures and orders, it had the measured easy direction for 16 and the anisotropy constant within a factor of two for 10, but another order can reverse its sign. r²SCAN has no unique form for spins that can tilt. On 60 random magnets with small cells, in the DFT code but with smearing, older PAW data and coarser k-meshes, the spin–orbit part in its multicollinear form, which we trust less, differed from the projected form's by a median of 21%, and had the other sign for 6."}, "notes": ["The anisotropy is for 0 K, and includes the dipolar energy. We haven't tested the orbital moments against measurements.", "An element's sites are numbered as they come in the structure."], "caution": "The crystal's structure or ground state is in some doubt; see the notes after the results.", "values": {"anisotropy_constant_MJ_per_m3": 1.0, "anisotropy_energy_meV_per_magnetic_atom": 0.14, "easy_axis": "c", "direction_is_clear_of_the_k_point_error": true, "spin_magnetisation_T": 0.18, "orbital_moments_μB": {"spins along c": {"Y1": -0.014, "Y2": -0.003, "Ni1": 0.013, "Ni2": 0.027, "Rh": 0.061}, "spins along a": {"Y1": 0.001, "Y2": -0.004, "Ni1": 0.019, "Ni2": 0.026, "Rh": 0.044}}}, "structure": {"cell": {"a": 4.98, "c": 24.829}, "sites": [["Y", "3a", 0, 0, 0], ["Y", "6c", 0, 0, 0.139], ["Ni", "3b", 0, 0, 0.5], ["Ni", "18h", 0.1667, 0.8333, 0.2487], ["Rh", "6c", 0, 0, 0.3322]], "relaxed_in": "r²SCAN", "starting_structure": "a calculated one from the Alexandria database"}, "ground_state": {"method": "r²SCAN", "program": "dft", "energy_above_hull_meV_per_atom": 71, "magnetic_order": "ferromagnetic", "kind_of_order_is_decided_in_this_method": false}, "notes_on_the_results": {"notes": ["Spin–orbit coupling is added to the collinear state by second variation. In r²SCAN the spin moments within atomic spheres are Y2 −0.07, Ni1 0.23, Ni2 0.39, Rh 0.48 μB. The magnetic atoms are taken to be those of Ni2 and Rh.", "The easy axis is c. Spins at right angles to it, along a, cost 0.139 meV per magnetic atom more, so K = 1.00 MJ/m³, to within about 0.12 from the k-points and how they are summed.", "In meV per magnetic atom, the energy along a less that along c is made of +0.106 from spin–orbit coupling in second variation with smearing, +0.033 from removing the smearing and +0.000 from the dipolar fields between the atoms (without a sample's shape). Half the change in each element's spin–orbit energy is Y +0.009, Ni −0.011, Rh +0.103. That splits what two elements cause together equally between them, and would add up to the first part if second order were exact.", "Orbital moments are means over a site's atoms, projected on orthogonalised (Löwdin) atomic orbitals, in second variation, and positive where parallel to the atom's spin.", "The anisotropy field 2|K|/M would be 13.6 T and the hardness 6.07, but no field, magnetic hardness or energy product is given as a value where μ₀M is under 0.2 T.", "The dipolar part is summed over the spin density of the run without spin–orbit coupling. It leaves out each atom's field on itself, taking an atom to be all the points that lie nearest to it.", "In its projected form, r²SCAN sees the spin density only along the direction that is being tested, so a tilt of the spins away from that direction has no exchange field. Symmetry lets the spins cant when they lie along some of these directions. The projected form leaves out the energy of that canting, which can exceed the whole anisotropy, and reverse its sign.", "The finest k-mesh has 6,912 points. The directions' energies are summed on it by tetrahedra, which have no smearing but converge more slowly with the k-mesh. The density, the spin and orbital moments and the elements' shares have a Gaussian smearing of 0.1 eV. The PAW data and the cutoff, of 528 eV, are the defaults of the DFT code.", "The remaining notes are on the crystal's structure and ground state.", "The magnetic order is undecided, since the lowest states are too close to rank with confidence. DFT often gives a metal weak moments that the real one lacks, so this one's may not be real.", "The ground state leaves out spin–orbit coupling, which is strong on Rh, and can change or remove the moments, and with them the order and any gap."]}, "run_times": {"this_property": ["r²SCAN single point (12 atoms, 256 k-points, spin-polarised): 41 s on 4 vCPUs (Intel Xeon).", "NumPy and SciPy, dipolar sum over the spin density: 7 s on 4 vCPUs (Intel Xeon).", "r²SCAN single point with force-theorem magnetic anisotropy, continued from the converged state, 2 runs (12 atoms, 256 k-points, spin-polarised): 5.8 min (2,048-point k-mesh for the non-self-consistent bands) and 13 min (6,912-point k-mesh for the non-self-consistent bands) on 4 vCPUs (Intel Xeon).", "Together these used 78 vCPU-minutes."]}}